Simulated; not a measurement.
{"formula": "Zr2AuGa", "space_group": "P4/mmm", "property": "Bader charges", "method": {"name": "r²SCAN, with Bader's analysis of the density", "program": "our DFT code", "known_error": "In our tests on over 100 crystals, our DFT code's and VASP's mean charges of an element differed by 0.01 e in the median, and by about 0.3 e at most, in perchlorates, where our DFT code's match a calculation with all the electrons."}, "notes": ["A Bader charge is not an oxidation state: in a salt it's usually smaller, and in an alloy it also counts how the atoms share the space.", "Our own script averages the atoms' charges, and gives any maximum of the density on a bond between two like atoms of a non-metal or metalloid to those atoms.", "Electrons between the atoms, as in an electride, count as an atom's unless the density has a maximum there.", "The values leave out spin–orbit coupling."], "values": {"mean_charges_e": {"Zr": 1.19, "Au": -1.3, "Ga": -1.07}, "mean_basin_volumes_Å3": {"Zr": 15.7, "Au": 23.6, "Ga": 20.9}}, "structure": {"cell": {"a": 3.075, "c": 8.037}, "sites": [["Zr", "2g", 0, 0, 0.2557], ["Au", "1c", 0.5, 0.5, 0], ["Ga", "1d", 0.5, 0.5, 0.5]], "relaxed_in": "r²SCAN", "starting_structure": "a calculated one from the Alexandria database"}, "ground_state": {"method": "r²SCAN", "program": "our DFT code", "energy_above_hull_meV_per_atom": 85, "magnetic_order": "none"}, "run_times": {"this_property": ["Our DFT code, r²SCAN single point with Bader charges (4 atoms, 2,700 k-points): 17 s on 4 vCPUs (AMD EPYC)."]}}